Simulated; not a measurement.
{"series": "H2O* + Cl* → HCl* + OH* on Rh(211)", "what_changes": "the layer that covers the face", "about": "These values are gathered from the members' own records, and the series may have further members that aren't given here. A pair of members is compared in the methods that have both. The methods disagree on it if two put it in opposite orders, each by more than any stated margin, and it's otherwise too close to tell if one is within that margin. Signs are counted likewise. A percentage is null where the mean size is within the margin. Agreement between methods doesn't show that they're right.", "quantities": [{"quantity": "the top above the reactants, in eV", "methods_and_checks": ["Plane-wave PAW DFT. rev-vdW-DF2 made the structures and vibrations, from starts that learned potentials proposed, and r²SCAN+rVV10, optB88-vdW and RPBE are single points on those structures. optB88-vdW is close kin to rev-vdW-DF2, so their agreement shows little. RPBE has no dispersion, so it binds large fragments too weakly, to the slab and to each other. A star marks what is adsorbed. Energies are electronic, with no zero-point energy unless they say so. PET-MAD ran with D3 dispersion. A covered cell keeps its whole layer, and no barrier to getting through that is counted. Against 15 barriers of small molecules on Ru, Rh, Ir and NiAl, derived from measurements (three are those of functionals that match molecular beams, one of them RPBE), the mean absolute error was 0.41 eV (46% of the mean size) in rev-vdW-DF2, 0.50 (55%) in r²SCAN+rVV10, 0.35 (39%) in optB88-vdW and 0.16 (18%) in RPBE. On average rev-vdW-DF2 put the 7 from the gas 0.56 eV (77%) too low, the 5 splittings on the surface 0.29 eV (31%) too low and the 3 recombinations 0.28 eV (22%) too high. In rev-vdW-DF2, 29 differences between them of over 0.2 eV (0.87 on average) were 58% off, and 86% had the right sign. So rev-vdW-DF2 missed our pass mark (0.2 eV and 25%, with differences under 50% off and 85% right in sign). RPBE met it. Trends between faces are barely tested. No measured case had a halogen, a precursor or a large ligand, or was on Mo or a silicide. That check is of clean faces. Among spectators only two values were checked, water's binding among O on Ru and CO's barrier to burning among O on Rh (with 0.44 of a layer, against the measured 0.5), and the mean absolute error was 0.18 eV (20% of the mean size) in rev-vdW-DF2, 0.33 (37%) in r²SCAN+rVV10, 0.18 (21%) in optB88-vdW and 0.27 (30%) in RPBE. These are too few for a pass."], "members": [{"member": "none", "rev-vdW-DF2": 1.23, "r²SCAN+rVV10": 1.29, "optB88-vdW": 1.21, "RPBE": 1.22}, {"member": "Cl*, 6 in the cell, or 5.6 a nm²", "rev-vdW-DF2": 1.49, "r²SCAN+rVV10": 1.6, "optB88-vdW": 1.45, "RPBE": 1.51}], "agreement": {"margin": 0.05, "all methods but RPBE": {"on_each_member's_sign": {"agree": 2, "disagree": 0}, "on_each_pair's_order": {"agree": 1, "disagree": 0}}, "all methods": {"on_each_member's_sign": {"agree": 2, "disagree": 0}, "on_each_pair's_order": {"agree": 1, "disagree": 0}}, "r²SCAN+rVV10 against rev-vdW-DF2": {"on_each_member's_sign": {"agree": 2, "disagree": 0}, "on_each_pair's_order": {"agree": 1, "disagree": 0}, "mean_difference": 0.085, "mean_absolute_difference_as_percent_of_the_mean_size": 6.3, "mean_absolute_difference_in_changes_between_members_as_percent_of_their_mean_size": 19.2}, "optB88-vdW against rev-vdW-DF2": {"on_each_member's_sign": {"agree": 2, "disagree": 0}, "on_each_pair's_order": {"agree": 1, "disagree": 0}, "mean_difference": -0.03, "mean_absolute_difference_as_percent_of_the_mean_size": 2.2, "mean_absolute_difference_in_changes_between_members_as_percent_of_their_mean_size": 7.7}, "RPBE against rev-vdW-DF2": {"on_each_member's_sign": {"agree": 2, "disagree": 0}, "on_each_pair's_order": {"agree": 1, "disagree": 0}, "mean_difference": 0.005, "mean_absolute_difference_as_percent_of_the_mean_size": 1.1, "mean_absolute_difference_in_changes_between_members_as_percent_of_their_mean_size": 11.5}}}]}